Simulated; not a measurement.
{"formula": "PtHg", "space_group": "P4/mmm", "property": "relaxed structure and ground state", "method": {"name": "revPBE+D3", "program": "dft", "in_general": "The crystal is relaxed with density functional theory in a plane-wave PAW code, using revPBE+D3, with spin. That is revPBE, a GGA functional, with the D3(BJ) correction for dispersion forces. DFT starts from a learned potential's guess (PET-MAD or PET-OMat) where that lies near the starting structure, and from the starting structure too where the guess goes far. A few collinear magnetic orders are tried wherever a moment survives, and the relaxation keeps the starting symmetry unless such an order lowers it. All this is at 0 K, for perfectly ordered crystals, without zero-point energy, spin–orbit coupling or a Hubbard U."}, "structure": {"cell": {"a": 2.97, "c": 3.878}, "sites": [["Pt", "1a", 0, 0, 0], ["Hg", "1d", 0.5, 0.5, 0.5]], "relaxed_in": "revPBE+D3", "starting_structure": "a measured one from the Crystallography Open Database", "before_relaxation": {"space_group": "P4/mmm", "cell": {"a": 2.971, "c": 3.825}, "sites": [["Pt", "1a", 0, 0, 0], ["Hg", "1d", 0.5, 0.5, 0.5]]}}, "values": {"volume_Å3_per_atom": 17.11, "density_g_per_cm3": 19.2, "formation_energy_eV_per_atom": -0.018, "band_gap_eV": 0.0, "magnetic_order": "none"}, "measured": ["Measured at an unlisted temperature: a = 2.971 Å and c = 3.825 Å (Monatshefte für Chemie 84, 692, 1953; COD 1523215). The relaxed volume is 1.3% larger."], "notes_on_the_results": {"notes": ["Relaxed PtHg: space group P4/mmm, 2 atoms in the primitive cell, 17.11 Å³ per atom, 19.20 g/cm³", "Neighbours: Pt has 8 Hg at 2.86 Å and 4 Pt at 2.97 Å [cuboctahedron]. Hg has 8 Pt at 2.86 Å and 4 Hg at 2.97 Å [cuboctahedron].", "Formation energy: −0.018 eV per atom, from fcc Pt (space group Fm-3m) and bcc Hg (space group Im-3m; revPBE+D3 puts this form 12 meV per atom lower than α-Hg).", "Magnetism: no moments. No lower state came from starting with parallel spins.", "Band gap (revPBE+D3): none, so it is a metal. The density of states at the Fermi level, averaged over about 0.1 eV, is 0.27 per eV per atom."]}, "run_times": {"this_calculation": ["revPBE+D3 single point, 4 runs (2 atoms): from 3 s (1,536 k-points, spin-polarised, light settings) to 5 s (256 k-points, spin-polarised) on 4 vCPUs, summing to 14 s.", "revPBE+D3 relaxation, 2 runs (2 atoms): 10 s (5,808 k-points, 6 steps) and 12 s (2,592 k-points, 5 steps) on 4 vCPUs (AMD EPYC).", "revPBE+D3 single point with band energies (2 atoms, 1,280 k-points, bands at 520 k-points): 6 s on 4 vCPUs (Intel Xeon).", "s-dftd3, D3 dispersion energies at several volumes (2 atoms): 1 s on 4 vCPUs (Intel Xeon).", "Together these used 2.9 vCPU-minutes."]}}